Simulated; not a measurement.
{"film": "amorphous In–Ga–Mg oxide (In:Ga:Mg = 1:1:1)", "defect": "an oxygen vacancy", "series": "Oxygen vacancies in amorphous In–Ga–Mg oxide (In:Ga:Mg = 1:1:1), from site to site", "method": "Plane-wave PAW DFT in our DFT code, at the one k-point (¼, ¼, ¼) and at the film's own fixed lattice. r²SCAN found the structures, with the middle of a smooth cutoff at 330 eV in the searches and then at 540 eV. HSE06, DD-PBE0 and HISS are single points at those structures, at 510 eV. DD-PBE0 has 1/ε∞ = 0.3 of exact exchange, by the film's calculated ε∞, and HISS is a double range-separated hybrid. An even number of electrons was relaxed without spin, and then tested for a lower magnetic state in r²SCAN, but in the hybrids only at saddles with a narrow gap. \"HSE06, relaxed\" is no single point, but has each structure converged again in HSE06. At each charge DFT relaxed starting structures about the site, and for a full shell that stayed there a learned potential proposed more. The lowest form at the site was taken, which needn't be the lowest in the cell. Where hops were searched, it then settled, step by step, into any lower minimum that it reaches with its electrons kept, either over less than 0.2 eV or, if that minimum is no hop away, by a way no higher than its lowest hop. Values are for the settled form unless they say otherwise. A vacancy lies at that O site of the perfect film which is left over when all O are matched to those by the least movement, so it can move while trapped electrons stay on some of the same metals. An ionised one often settles at another site, and its main level then includes that move. Annealing, which wasn't done, would let an ionised one find lower sites and the glass close up further about it, and so raise its levels. Where no other start held two electrons, some moved metals or an O by 1 to 3 Å to make room for them, and how fast such a form arises is unknown. A formation energy has the Fermi level at the conduction edge, counts O from ½O₂ and H from ½H₂ at rest, and has Kumagai and Oba's correction for a charge's images. A level (q/q′) is the Fermi level at which those charges tie. Levels are counted from the same method's conduction edge in the perfect cell, with its atoms at rest, so a negative one is in the gap and a positive one in the band. That edge is at Γ, from a 2×2×2 mesh. Electrons that spread over more than a quarter of the atoms are the band's, and give no value. Atoms' shares and charges, lengths and harmonic wavenumbers are r²SCAN's. A free energy adds the ideal gas and three modes for each atom that comes or goes, and no other change in the film's vibrations or edges. To see whether the glass itself had relaxed, each full shell's form was undone, with any missing O put back in the best of up to 25 holes. A form one hop away wasn't, and may include such a gain. It's the end of one of the lowest few hops, and others may end lower. A metal counts as bonded to O and to H within 2.65 and 2.45 Å for In, 2.35 and 2.2 Å for Ga and 2.65 and 2.45 Å for Mg. A bond to O is broken or made if it passes that by 0.15 Å on both sides. Coordinates are in Å from the O, the vacant site, the H or the middle of two H.", "film's_making": "The film is modelled by 6 cubic and periodic cells of 154 atoms, with no surface and no hydrogen of their own. They're fully oxidised (In at +3, Ga at +3, Mg at +2), so no cation dopes them, and they have no carriers. A learned potential cooled each from a melt, at 30 K/ps from 1,900 to 700 K, at no pressure. Its cations began mixed at random, and cells so small can't show whether they would separate. r²SCAN relaxed the cells to zero pressure, though a cube keeps a shear stress, mostly of 1 to 2 GPa, and aged them: it put a vacancy (neutral, and +2) or a proton at each O, or a hydride beside each metal atom, relaxed, undid that and relaxed again, and kept forms that were over 0.04 eV lower with no O–O or metal–metal bond. A wider search can still find lower ones. A sputtered or ALD film isn't made so, and its structure may differ.", "known_errors": "A random sample of defects was repeated, across some tens of amorphous oxides of In or Sn with various other cations. At the same structures, 34 r²SCAN levels differed in VASP by 0.03 eV, and 70 formation energies by 0.05 (root mean squares; 2 and 4% of the gap). From each method's conduction edge, 136 levels lay on average 0.53 eV higher in r²SCAN than in the RPA with G₀W₀'s edge, and 0.38 higher in HSE06 (20 and 14% of G₀W₀'s gap). DD-PBE0's and HISS's differed from the RPA's by 2 and 4% of it (root mean squares), though their gaps are 19 and 23% wider. None of those was a one-electron level, or that of a hydroxyl's own search. The following tests are of the same methods in amorphous In–Ga–Zn oxides, and not in this film. At 34 sites r²SCAN's search was repeated with twice the effort and another seed. Of their 60 forms, 49 kept their energy within 0.05 eV. Seven came out lower, by up to 0.4 eV (about 30% of r²SCAN's gap), and four higher, by up to 0.75. Forms in five compositions were relaxed again in cells eight times as large, in r²SCAN at the lower cutoff and with no new search. Some bare vacancies then gave their electrons to the band, and fell by 0.4 to 1.5 eV (30% of r²SCAN's gap or more), so the small cell can hold forms that a film wouldn't. They were all three neutral ones whose filled level lay within 0.3 eV of the conduction edge, three of 13 from there to 0.7, and seven of nine at +1 within 0.6, but none of 13 deeper forms. With electrons kept at the defect, 39 levels moved by 0.05 eV (root mean square; 4% of that gap), and 81 formation energies by 0.06, but 20 others, in which more than five atoms move over 0.5 Å, by 0.18 (15%). Where the ionised vacancy barely stays at its site, how far it settles depends on the search. ", "lab_check": "Nothing that this method gives for defects in this film has been checked against measurements. Against six measured amorphous oxides with Sn or Mg, HSE06's gaps were on average 31% too narrow, and HISS's and DD-PBE0's 12 and 15% off (root mean squares). What follows is of the same method in oxides of In, Ga and Zn alone. We found no measured thermodynamic level or formation energy of this defect in an amorphous film, so those and their trends with composition are unchecked. In crystalline ZnO, each method makes the vacancy deep, with no stable +1 charge, as is observed. Its filled level's depth there was 32% (1.0 eV) less than its absorption peak's energy in HSE06, which misses our bar of 0.8 eV, and 9 to 11% less in DD-PBE0 and HISS. With no bar set, 53 neutral vacancies' filled levels in amorphous InGaZnO₄ were compared with the mean optical depths of states in two sorts of transistor, which were put down to vacancies only by comparison with DFT. On average HSE06's were 17 and 31% too shallow, DD-PBE0's 36 and 13% too deep, and HISS's within 15%. HSE06's gap of amorphous InGaZnO₄ is 21% under measured ones, and DD-PBE0's and HISS's are 8 to 9% over.", "cell": {"atoms": "In22 Ga22 Mg22 O88", "side_Å": 12.33, "film's_density_g/cm³": 5.2}, "site": "cell 2, site 124 (In3Mg), an O that was chosen at random, apart from its cell's others", "that_O_in_the_perfect_film": {"its_metals_(and_how_many_O_each_has)": "Mg at 2.05 Å (5 O), In at 2.19 Å (5 O), In at 2.24 Å (6 O), In at 2.30 Å (6 O)", "Bader_charge_e": -1.39, "electron's_potential_energy_over_the_mean_at_O_eV": 0.21, "atoms_within_3.5_Å_xyz": "O 0.00 0.00 0.00; Mg -0.64 -1.95 0.00; In 2.05 -0.44 -0.64; In -1.45 1.21 -1.21; In 0.82 1.84 1.10; O 1.99 1.84 -0.78; O -0.31 -2.04 1.96; Ga -0.90 -0.47 2.72; O -0.85 2.81 0.17; O 1.63 -2.44 -0.18; O -0.77 1.39 2.55; O -1.55 -0.34 -2.69; O 1.61 -0.28 -2.69; O -3.17 0.42 -0.13; O 2.21 0.76 2.36"}, "cell's_gap_eV": {"r²SCAN": 2.02, "HSE06": 3.05, "DD-PBE0": 4.24, "HISS": 4.02, "HSE06, relaxed": 3.1}, "calculated_static_permittivity_in_the_correction": 12.0, "charges": [{"charge": "+2", "starting_structures": "27, of which 1 went to another place or bonding", "film's_change": {"furthest_move": "O by 0.70 Å", "move_over_0.5_Å": "1 O, 1 Mg and 1 In", "bonds_broken": "1 Mg–O", "bonds_made": "1 In–O and 1 Mg–O"}, "atoms_within_3.5_Å_xyz": "O 0.02 -1.54 1.60; O 1.89 1.38 -0.69; In 1.00 1.91 1.19; In -1.58 1.39 -1.37; Mg -0.62 -2.62 0.10; O -0.73 2.67 0.14; In 2.53 -0.72 -0.95; Ga -0.87 -0.44 2.71; O -0.69 1.42 2.49; O 1.63 -2.48 -0.30; O -1.39 -0.26 -2.64; O -3.13 0.41 -0.24; O 1.64 -0.35 -2.78; O 2.26 0.75 2.42", "formation_energy_eV": {"r²SCAN": 4.26, "HSE06": 4.3, "DD-PBE0": 5.31, "HISS": 5.24, "HSE06, relaxed": 4.36}, "of_which_the_images'_correction_in_r²SCAN_eV": 0.43, "a_lower_form_one_hop_away": {"hop": "the vacancy moves", "barrier_in_r²SCAN_eV": 1.16, "formation_energy_eV": {"r²SCAN": 4.14, "HSE06": 4.31, "DD-PBE0": 5.35, "HISS": 5.32, "HSE06, relaxed": 4.34}}}, {"charge": "+1", "starting_structures": "4, of which 1 gave electrons to the conduction band", "trapped_electrons": {"of_the_highest_filled_level": "In with 4 O has 24% (and gains 0.41 e), In with 5 O has 9% (and gains 0.16 e)", "closest_of_those_metals": "In–In at 3.10 Å, against 3.12 in the perfect film"}, "film's_change": {"furthest_move": "Mg by 0.74 Å", "move_over_0.5_Å": "1 Mg", "bonds_made": "1 Mg–O"}, "trapped_electrons'_Kohn–Sham_level_eV": {"r²SCAN": -0.7, "HSE06": -1.16, "DD-PBE0": -2.16, "HISS": -1.64, "HSE06, relaxed": -1.14}, "formation_energy_eV": {"r²SCAN": 4.39, "HSE06": 4.32, "DD-PBE0": 4.89, "HISS": 5.04, "HSE06, relaxed": 4.36}, "of_which_the_images'_correction_in_r²SCAN_eV": 0.11}, {"charge": "0", "starting_structures": "38", "trapped_electrons": {"of_the_highest_filled_level": "In with 3 O has 24% (and gains 0.75 e), In with 5 O has 13% (and gains 0.36 e)", "closest_of_those_metals": "In–In at 2.80 Å, against 3.12 in the perfect film"}, "film's_change": {"furthest_move": "Mg by 0.76 Å", "move_over_0.5_Å": "1 Mg and 1 O", "bonds_broken": "1 In–O", "bonds_made": "1 In–O and 1 Mg–O"}, "atoms_within_3.5_Å_xyz": "In 1.85 -0.43 -0.39; In 0.93 1.76 1.09; In -1.60 1.34 -1.34; O -0.26 -1.97 1.92; Mg -0.64 -2.70 0.13; O -0.84 2.68 0.14; O 1.52 -0.24 -2.48; Ga -0.88 -0.48 2.77; O -0.74 1.37 2.53; O 1.55 -2.56 -0.19; O -1.55 -0.33 -2.64; O -3.14 0.36 -0.21; O 1.93 2.36 -0.92", "trapped_electrons'_Kohn–Sham_level_eV": {"r²SCAN": -0.88, "HSE06": -1.42, "DD-PBE0": -2.44, "HISS": -1.94, "HSE06, relaxed": -1.49}, "formation_energy_eV": {"r²SCAN": 3.89, "HSE06": 3.6, "DD-PBE0": 3.68, "HISS": 3.95, "HSE06, relaxed": 3.59}, "a_lower_form_one_hop_away": {"hop": "the vacancy moves", "barrier_in_r²SCAN_eV": 0.98, "formation_energy_eV": {"r²SCAN": 3.55, "HSE06": 3.33, "DD-PBE0": 3.44, "HISS": 3.8, "HSE06, relaxed": 3.32}}}], "level_(+2/0)_from_the_conduction_edge_eV": {"r²SCAN": -0.19, "HSE06": -0.35, "DD-PBE0": -0.81, "HISS": -0.64, "HSE06, relaxed": -0.38}, "that_level_with_the_lower_forms_one_hop_away_eV": {"r²SCAN": -0.29, "HSE06": -0.49, "DD-PBE0": -0.96, "HISS": -0.76, "HSE06, relaxed": -0.51}, "stable_charge_at_the_conduction_edge,_before_any_hop": {"r²SCAN": "0", "HSE06": "0", "DD-PBE0": "0", "HISS": "0", "HSE06, relaxed": "0"}, "those_methods_agree_on_it": true, "levels_with_every_charge_at_the_chosen_site_eV": {"(+2/+1)": {"r²SCAN": 0.13, "HSE06": 0.02, "DD-PBE0": -0.42, "HISS": -0.19, "HSE06, relaxed": 0.0}, "(+1/0)": {"r²SCAN": -0.5, "HSE06": -0.72, "DD-PBE0": -1.21, "HISS": -1.09, "HSE06, relaxed": -0.77}}, "correlation_energy_U_there,_the_second_electron's_level_less_the_first's_eV": {"r²SCAN": -0.63, "HSE06": -0.75, "DD-PBE0": -0.79, "HISS": -0.9, "HSE06, relaxed": -0.76}, "note_on_the_runs": "A run of rough relaxations has up to four, with the time of all and the steps of the longest.", "run_times": ["rough r²SCAN relaxations of a search, in our DFT code, 25 runs (153 to 154 atoms): 49 to 1,185 s each on 4 vCPUs (AMD EPYC, Intel Xeon).", "relaxations with a learned potential, and not DFT, 2 runs (153 atoms): 3 to 11 s each on one shared H100.", "r²SCAN relaxation and single point, in our DFT code, 4 runs (153 to 154 atoms): 160 to 1,467 s each on 8 vCPUs (AMD EPYC, Intel Xeon).", "single points in HSE06, DD-PBE0, HISS, with the search for lower states, in our DFT code (153 atoms): 1,426 s on 16 vCPUs (Intel Xeon).", "HSE06 relaxation and single point, in our DFT code (153 atoms): 1,113 s on 16 vCPUs (Intel Xeon).", "single points in HSE06, DD-PBE0, HISS, with the search for lower states, in our DFT code, 3 runs (153 to 154 atoms): 40 to 167 s each on one H100.", "HSE06 relaxation and single point, in our DFT code, 3 runs (153 to 154 atoms): 23 to 63 s each on one H100.", "the molecule O₂ in each method, in our DFT code (2 atoms): 476 s on 8 vCPUs (Intel Xeon).", "r²SCAN force constants by finite differences, in our DFT code (154 atoms): 332 s on 8 vCPUs (Intel Xeon).", "single points in r²SCAN, HSE06, DD-PBE0, HISS, with the search for lower states, in our DFT code (154 atoms): 100 s on one H100.", "single points in HSE06, with the search for lower states, in our DFT code (154 atoms): 32 s on one H100."]}